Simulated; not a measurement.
{"fragment": "CCH2CH2CCCHCHC", "formula": "C8H6", "face": "Ru(0001)", "about": "Part of a network of reactions for the thermal atomic layer deposition of Ru on itself. The slab was cut from the crystal at rev-vdW-DF2's lattice (a = 2.711, c = 4.276 Å), and is 6.4 Å thick, with its lowest 50% of atoms held. In rev-vdW-DF2's tests of this slab with Cl, CO and an adatom, a finer k-mesh than the energies' moved an energy of adsorption by up to 0.01 eV (0.5%), a wider cell (where the site was the same) by 0.01 eV (0.6%), and more held layers by 0.07 eV (3.3%), where the percentages are of those energies' mean size.", "method": "Plane-wave PAW DFT. rev-vdW-DF2 made the structures and vibrations, from starts that learned potentials proposed, and r²SCAN+rVV10, optB88-vdW and RPBE are single points on those structures. optB88-vdW is close kin to rev-vdW-DF2, so their agreement shows little, and RPBE has no dispersion, so it binds large fragments too weakly. A star marks what is adsorbed. Each fragment is alone in its cell on a clean face, where a film that grows is crowded and rough. Energies are electronic, with no zero-point energy unless they say so. The slab is Ru64, with its lowest 32 atoms held, in a cell of 1.02 nm² by 22.5 Å, with a dipole correction. Its k-mesh is 2×2 shifted for structures and 3×3 shifted for energies, which are extrapolated from a Gaussian smearing of 0.2 eV. Each energy had a search for lower electronic states. rev-vdW-DF2's also tested for a magnet, and the other methods have spin only where it found one. Free molecules and solids were relaxed in rev-vdW-DF2 too, in cells and meshes of their own, and each method has one cutoff for them and the slab. Atoms count as bonded within 1.22 times the sum of their covalent radii plus 0.1 Å, and hollows of different stacking aren't told apart. Wavenumbers are with the slab held still, so by the reduced mass the stretch of a bond to one of its atoms is too low, by up to about half where that atom is much the lighter.", "search": "The learned potential PET-MAD relaxed 112 starts, which were made by docking it at random sites. It then tried 96 changes to the lowest. Another learned potential relaxed 144 more starts. DFT relaxed 5 of the proposed structures.", "known_errors": ["Against 9 binding energies of H, O and small molecules on Ru, Rh and Ir, derived from measurements, the mean absolute error was 0.33 eV (29% of the mean size) in rev-vdW-DF2, 0.49 (43%) in r²SCAN+rVV10, 0.33 (29%) in optB88-vdW and 0.29 (25%) in RPBE. In rev-vdW-DF2, all of them were too strong. RPBE's error is mostly that of NH₃ and two alkanes, which it binds too weakly or not at all. In rev-vdW-DF2, 7 differences between them of over 0.2 eV (0.61 on average) were 25% off, and 100% had the right sign. So rev-vdW-DF2 missed our pass mark (0.2 eV and 25%, with differences under 50% off and 85% right in sign). Trends between faces are barely tested. No measured case had a halogen, a precursor or a large ligand, or was on Mo or a compound.", "A random 75 early fragments were searched again, about three times as hard and from another seed. In rev-vdW-DF2 that found a state over 0.1 eV lower (3% of a mean formation energy) in 6 of them, by at most 0.8 eV. The larger ones among them had had about 50 to 65 starts on PET-MAD, where later ones have 112."], "first_starts_that_became_something_else_on_PET-MAD": {"CCHCH2CCCHCHC* + H*": 4, "cyclo[CCH(CCCH2CH2C)CH]*": 3, "cyclo[CCCH(CHC)CCH2CH2]*": 2, "CHCCHCCCH2CH2C*": 2, "others": 8}, "formation_energy_eV": {"reaction": "8 CH4(g) → CCH2CH2CCCHCHC* + 13 H2(g)", "rev-vdW-DF2": 6.57, "r²SCAN+rVV10": 7.43, "optB88-vdW": 6.83, "RPBE": 9.48, "range": "2.91 eV, 38% of their mean size (0.86 eV without RPBE)", "signs": "agree"}, "in_rev-vdW-DF2": {"bonded": "C to 3 Ru (×2); C to 1 Ru (×2); C to 2 Ru (×2)", "bonds_to_the_slab_Å": {"C1–Ru(s)": [2.01, 2.02, 2.09], "C2–Ru(s)": [2.18], "C4–Ru(s)": [2.29], "C6–Ru(s)": [2.1, 2.21], "C7–Ru(s)": [2.04, 2.3], "C14–Ru(s)": [2.0, 2.03, 2.03]}, "own_bonds_Å": {"C1–C2": 1.43, "C2–C4": 1.5, "C4–C6": 1.41, "C6–C7": 1.37, "C7–C8": 1.51, "C8–C11": 1.55, "C11–C14": 1.51}, "bader_charge_e": -1.38, "bader_charges_e": {"C1": -0.5, "C2": -0.09, "C4": -0.05, "C6": -0.31, "C7": -0.21, "C8": 0.06, "C11": 0.05, "C14": -0.5}, "work_function_eV": {"clean": 5.3, "with_it": 4.45}, "d_band_centre_of_the_bonded_atoms_when_clean_eV": -1.46, "largest_move_of_a_slab_atom_Å": 0.14, "wavenumbers_cm-1": "112 174 190 221 270 331 356 386 403 428 447 461 490 511 560 597 616 733 759 822 877 909 956 980 1037 1090 1113 1144 1154 1220 1245 1265 1271 1404 1411 1570 2912 2915 2958 2968 2987 2995", "poses_and_their_eV_above_it_on_the_structures_mesh": [["C to 3 Ru (×2); C to 1 Ru (×2); C to 2 Ru (×2)", 0.0], ["C to 3 Ru (×4); C to 1 Ru (×2)", 0.09], ["C to 3 Ru (×2); C to 1 Ru; C to 2 Ru (×2)", 0.11], ["C to 3 Ru (×2); C to 2 Ru (×2)", 0.14], ["C to 3 Ru (×2); C to 1 Ru; C to 2 Ru (×2)", 0.16]], "structure_Å": "C1 0.00 0.00 1.27; C2 -0.31 1.15 2.06; H3 0.42 1.55 2.78; C4 -1.74 1.60 2.18; H5 -2.40 1.08 2.89; C6 -2.07 2.89 1.75; C7 -2.91 3.98 1.79; C8 -3.48 4.82 2.91; H9 -3.14 4.47 3.90; H10 -3.17 5.87 2.79; C11 -5.03 4.73 2.77; H12 -5.38 3.78 3.20; H13 -5.53 5.55 3.30; C14 -5.35 4.73 1.29; Ru(s) -1.37 -0.83 0.06; Ru(s) 1.45 -0.78 0.11; Ru(s) 0.09 1.64 -0.02; Ru(s) -2.62 1.56 0.07; Ru(s) -1.31 3.99 0.13; Ru(s) -3.97 3.90 0.06; Ru(s) -6.78 3.91 0.10; Ru(s) -5.36 6.32 0.06"}, "run_times": ["a search for a fragment's poses with the learned potential PET-MAD (78 atoms): 475 s on 16 vCPUs (AMD EPYC).", "relaxations with a learned potential, and not DFT (78 atoms): 21 s on one shared H100.", "rev-vdW-DF2 relaxation of a slab, 6 runs (64 to 78 atoms): 29 to 254 s each on 16 vCPUs (AMD EPYC, Intel Xeon).", "rev-vdW-DF2 single point on a slab, with a search for lower electronic states, 4 runs (64 to 78 atoms): 16 to 706 s each on 16 vCPUs (AMD EPYC, Intel Xeon).", "r²SCAN+rVV10 single point on a slab, with a search for lower electronic states, 2 runs (64 to 78 atoms): 130 to 191 s each on 16 vCPUs (AMD EPYC).", "optB88-vdW single point on a slab, with a search for lower electronic states, 2 runs (64 to 78 atoms): 32 to 59 s each on 16 vCPUs (AMD EPYC).", "RPBE single point on a slab, with a search for lower electronic states, 2 runs (64 to 78 atoms): 24 to 50 s each on 16 vCPUs (AMD EPYC, Intel Xeon).", "rev-vdW-DF2 force constants of an adsorbate by finite differences in the DFT code, 3 runs (78 atoms): 331 to 1,073 s each on 16 vCPUs (AMD EPYC, Intel Xeon)."]}